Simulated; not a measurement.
{"formula": "CaTe2O5", "space_group": "P2_1/c", "property": "the electronic and static permittivities, Born charges and optical vibrations at Γ", "method": {"name": "the dielectric response, starting from the crystal as relaxed in r²SCAN+D3", "program": "our DFT code", "run_in": "r²SCAN+D3", "as_run": ["Our DFT code calculated the response to a field and the vibrations at Γ by perturbation theory in r²SCAN+D3, for the relaxed crystal."], "by_quantity": ["birefringence: r²SCAN+D3, of the electrons alone, at long wavelengths; in size", "refractive index: r²SCAN+D3, of the electrons alone, at long wavelengths"], "in_general": "Perturbation theory gives the electronic permittivity and, except in most magnets, the Born charges. Where it can't take the ground state's functional, another stands in. Harmonic vibrations give the ions' part. Against measurements, r²SCAN's electronic permittivity was typically 5% off (HSE06's 2%), at worst 31% high or 66% low, and the top frequency 3%. Across 120 crystals, r²SCAN's static permittivity was typically 4% off below 20, and 21% above. Our DFT code gives the electrons' response and force constants. A repeat uses VASP. Our own scripts take slopes where runs give only forces or Berry phases, impose symmetry and sum rules, find the modes, and apply Gonze and Lee's formulas."}, "notes": ["Our DFT code calculated the response to a field and the vibrations at Γ by perturbation theory in r²SCAN+D3, for the relaxed crystal."], "structure": {"cell": {"a": 9.386, "b": 5.661, "c": 11.035, "beta": 115.12}, "sites": [["Ca", "4e", 0.0203, 0.2022, 0.1394], ["Te", "4e", 0.2653, 0.6801, 0.2247], ["Te", "4e", 0.3499, 0.148, 0.4912], ["O", "4e", 0.1172, 0.6451, 0.588], ["O", "4e", 0.1449, 0.5061, 0.2909], ["O", "4e", 0.2023, 0.5221, 0.8468], ["O", "4e", 0.2279, 0.0935, 0.601], ["O", "4e", 0.4795, 0.6073, 0.0923]], "relaxed_in": "r²SCAN+D3", "starting_structure": "a measured one from the Crystallography Open Database"}, "values": {"electronic_permittivity": 3.64, "static_permittivity": 12.6, "refractive_index": 1.907, "birefringence": 0.163, "lowest_optical_vibration_at_Γ_in_cm⁻¹": 57, "highest_vibration_at_Γ_without_the_longitudinal_shift_in_cm⁻¹": 801, "highest_vibration_at_Γ_with_the_longitudinal_shift_in_cm⁻¹": 802}, "notes_on_the_results": {"notes": ["Electronic permittivity ε∞, with the ions held: 3.39 along b, and from 3.51 to 4.01 in the plane of a and c, with a mean of 3.64. Well below the gap and above the vibrations, the mean gives a refractive index of 1.907, and the birefringence is 0.163.", "Born charges in e, as means over directions, with their range over an element's sites: Ca +2.65, Te +3.57 to +3.58, O −2.24 to −1.78.", "Static permittivity, with the ions free and the cell held: 10.1 along b, and from 8.61 to 19.0 in the plane of a and c, with a mean of 12.6. Of the 8.94 that the ions add to the mean, 1.64 comes from the vibration at 64 cm⁻¹ (kinetic energy 72% Te, 18% O and 10% Ca) and 0.76 from that at 264 cm⁻¹ (60% Ca, 22% O and 17% Te). The lowest vibration that adds 0.1 or more is at 59 cm⁻¹ (87% Te and 12% O), and adds 0.23. The polar vibrations' mean frequency, weighted by what each adds and taken over inverse squares, is 111 cm⁻¹.", "Optical vibrations at Γ, without the longitudinal shift, run from 57 to 801 cm⁻¹, and number 93. The lowest one's kinetic energy is 76% Te and 14% O, and the highest one's 92% O. With the field that a long polar wave brings, the highest frequency in any direction is 802 cm⁻¹."]}, "run_times": {"this_calculation": ["Our DFT code, r²SCAN+D3 DFPT Γ-point phonons, permittivity and Born charges with their ground state (32 atoms, 24 k-points, further k-points of its own for the field's response): 2.1 min on 16 vCPUs (AMD EPYC)."]}}